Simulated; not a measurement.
{"formula": "BrF", "space_group": "P2_12_12_1", "property": "electric field gradients and quadrupole couplings", "method": {"name": "r²SCAN+rVV10", "program": "dft", "known_error": "In our tests on 74 crystals, 83 quadrupole couplings of various elements lay typically 10% from the measured ones, and within 25% four times in five, though small ones can be far off."}, "notes": ["The gradients are for atoms at rest. Vzz is the tensor's principal value of largest size. A coupling is the size of eQVzz/h, for the isotope's tabulated quadrupole moment Q (Stone, IAEA, INDC(NDS)-0833, 2021). A site's number counts its element's sites in the structure's order.", "The remaining notes are on the crystal's structure and ground state.", "The gap of a halide in r²SCAN+rVV10 is typically 25 to 35% too narrow, by our tests."], "caution": "Some of these results are doubtful; see the notes after them.", "values": {"sites": {"Br1": {"Vzz_1e21_V_per_m2": 126, "asymmetry": 0.07, "Vzz_axis": "along its bonds to Br and F", "isotope": "79Br", "quadrupole_coupling_size_MHz": 937, "highest_NQR_line_MHz": 469}, "Br2": {"Vzz_1e21_V_per_m2": -116, "asymmetry": 0.82, "Vzz_axis": "at 89° to its shortest bond (to F)", "isotope": "79Br", "quadrupole_coupling_size_MHz": 867, "highest_NQR_line_MHz": 480}, "F1": {"Vzz_1e21_V_per_m2": 26.1, "asymmetry": 0.13}, "F2": {"Vzz_1e21_V_per_m2": 17.5, "asymmetry": 0.51}}}, "structure": {"cell": {"a": 6.696, "b": 7.721, "c": 6.78}, "sites": [["Br", "4a", 0.0889, 0.0643, 0.1855], ["Br", "4a", 0.1499, 0.7437, 0.7698], ["F", "4a", 0.0361, 0.377, 0.8617], ["F", "4a", 0.1526, 0.3925, 0.4262]], "relaxed_in": "r²SCAN+rVV10", "starting_structure": "a calculated one from the Alexandria database"}, "ground_state": {"method": "r²SCAN+rVV10", "program": "dft", "energy_above_hull_meV_per_atom": 36, "magnetic_order": "none"}, "notes_on_the_results": {"notes": ["By Löwdin's projections, Br1's p orbital along the axis of Vzz holds 0.92 electrons, and the two across it 1.97 each on average; Br2's p orbital along the axis of Vzz holds 1.98 electrons, and the two across it 1.07 each on average. These counts move charge from anions to cations, so they compare only between sites with like neighbours, and to about 0.03 electron. In our tests such counts followed large changes of a gradient, but not always those of about 10%.", "Where the asymmetry is near 1, Vzz's sign and axis say little."]}, "run_times": {"this_property": ["r²SCAN+rVV10 single point with electric field gradients (16 atoms, 120 k-points): 9 s on 16 vCPUs (AMD EPYC).", "r²SCAN+rVV10 single point (16 atoms, 120 k-points): 18 s on 16 vCPUs (Intel Xeon).", "Together these used 7.2 vCPU-minutes."]}}